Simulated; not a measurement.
{"material": "amorphous SiO₂/largely crystalline HfO₂ with an oxide layer of 75% Zr and 25% Dy", "family": "dipole layers between amorphous silica and largely crystalline hafnia", "design": {"dopant": "Dy", "codopant": "Zr", "share": 75}, "added_cations_1e14_per_cm2": {"Dy": 1.81, "Zr": 5.44}, "method": "Learned potentials made this structure. NEP89 quenched the two films, and PET-MAD relaxed them, and then, with every mass set to 25 u, melted the middle of the stack at 5000 K, held it at 3200 K for 4.5 ps, cooled it to 1400 K in 9 ps and then to 100 K, and relaxed it. r²SCAN in our DFT code at 500 eV (PAW, Γ point, dipole correction) then relaxed it for up to 12 steps, towards 0.12 eV/Å. Atoms tagged 0 stayed where the potentials put them, and those tagged 2 moved as one body. The undoped stacks' and crystalline oxides' values were calculated beforehand in our DFT code, with the same PAW files. A threshold shift is the vacuum step of a blank, which is the same stack with a layer of HfO₂, less this stack's. The learned potential is poor for open 4f shells, so it melted Y in place of Dy, and only the DFT relaxation tells the two apart. There Dy is trivalent, with its 4f electrons held in the core, so their levels are left out of the gap.", "check_against_measurements": {"summary": "This method missed its check against measured shifts twice. At first, against the stack with no layer, only three of La, Al, Y, Mg and Sc had the right sign, where four were asked. The blank was brought in after that, and Ti, Ta, Sr and three lanthanides were tried, the last with Y standing in for them in the melt. Differences between layers were then 0.32 V off (root mean square), where 0.25 was allowed and predicting no change gives 0.44. Against the blank, ten of the 11 shifts were too negative, and two of the three measured as positive weren't reproduced. The most negative shift was about twice the largest reported for it, and for the four new elements with negative measured shifts, differences were no better than predicting none. So the check supports a large change's direction, and not its size. Most measured doses are unknown, and two values are inferred from abstracts. The other elements, and the gap, thickness and energy, are unchecked.", "properties": {"threshold shift": {"bar": "missed, with differences between layers 0.32 V off, where 0.25 was allowed and predicting no change gives 0.44, and two of three measured positive shifts not reproduced", "least_change_taken_as_resolved": "0.75 V"}}}, "limits": "There is no silicon channel, gate metal or fixed charge, and the layer was put at the interface by hand. The potentials have no explicit long-range electrostatics. PET-MAD's energies favour large dipoles more than r²SCAN's do, so it probably exaggerates differences between layers. The slab's free faces can set its gap. The melt's height is fixed by an assumed volume for each oxide, which the added thickness mostly repeats.", "caution": "Some of these results are doubtful; see the notes after them.", "zero_of_the_shifts": "The blank only adds HfO₂ to HfO₂, which should shift nothing, yet its vacuum step lies 0.26 ± 0.05 V from that of the stack with no layer, for an unknown cause. So the zero of these shifts is unsure by about that much, and those from the blank were mostly more negative than the measured ones. This layer's mean shift is negative from the blank and positive from the stack with no layer, so the calculation doesn't show which way it moves a threshold.", "cells": 128, "threshold_shift_V": {"mean": -0.199, "standard_error": 0.063}, "added_thickness_angstrom": {"mean": 2.628, "standard_error": 0.021}, "slab_gap_r2SCAN_plus_HSE06_opening_eV": {"mean": 5.136, "standard_error": 0.03}, "energy_per_cation_from_crystalline_oxide_eV": {"mean": 0.286, "standard_error": 0.032}, "single_cells_shifts_V": [0.35, -0.08, -0.27, -0.69, -1.04, 1.03, 0.62, -1.55, -0.12, -0.38, -1.27, -0.6, -1.7, -0.24, 0.68, 0.73, -1.29, -1.36, 0.59, 0.92, -0.34, -0.16, 0.06, 0.96, 0.33, 0.87, 0.74, -0.41, 0.18, 0.5, 0.5, -1.09, -1.38, -0.93, -0.57, -0.52, -0.88, 0.12, -0.03, 0.35, 0.09, 0.27, -0.47, -1.05, -0.15, 0.58, 0.58, 0.59, -0.18, -0.31, -0.06, 0.07, -1.23, 0.76, -1.24, 0.33, -1.97, -0.56, 0.47, -0.55, -0.62, -2.03, 0.57, -0.07, -0.28, -0.04, 0.52, 0.5, -0.4, -0.84, 0.01, 0.17, 1.68, -0.55, -0.4, -1.61, -0.69, -0.37, -1.06, -0.27, -0.46, 0.2, 0.34, -1.49, 0.22, -0.01, -0.79, 0.35, -0.32, -0.53, 0.07, -0.06, -0.07, 0.76, 0.52, -0.22, -1.05, -0.21, -0.3, -1.79, 0.03, -0.57, -0.28, 0.12, 1.03, -0.59, -0.36, 0.19, 0.74, -0.23, 0.28, -0.32, -0.94, 0.19, -0.08, -0.97, -0.03, 0.45, -0.48, 0.11, -1.27, 0.45, 0.51, 0.63, -0.83, 0.33, -0.76, -0.89], "report": "Means over 128 cells, each ± its standard error. Learned potentials melted, quenched and relaxed them, and r²SCAN relaxed their middles further.\nThreshold shift from the blank: −0.20 ± 0.06 V. Single cells scatter by 0.71 V, with quartiles of −0.59, −0.16 and +0.33 V.\nThat is a dipole of −0.07 ± 0.02 D for each added cation, counted positive where the hafnia's side is positive.\nFrom the stack with no layer, the shift would be +0.07 ± 0.06 V. The check against measurements didn't settle which zero is better.\nFormal ionic charges on the same atoms, with no electronic screening, would give −0.46 ± 0.27 V from the blank.\nIn 4 of the cells, HSE06 at fixed atoms moves the shift by +0.01 ± 0.00 V. That isn't included.\nMeasured with Dy alone, in other stacks: about −0.25 V from a 1 nm cap, of which an unknown share reached the interface (Van Elshocht et al., Journal of Vacuum Science and Technology B 27, 209, 2009).\nNo measured shift was compared for Zr.\nDy: effective coordination number 5.3, with Dy–O bonds of 2.26 Å. Of its oxygens, 42% also bind Si and 50% Hf. Its depths have a standard deviation of 2.0 Å.\nZr: effective coordination number 5.1, with Zr–O bonds of 2.07 Å. Of its oxygens, 36% also bind Si and 56% Hf. Its depths have a standard deviation of 1.8 Å.\nAgainst the stack with no layer, Si–O–Si bridges change by −2.5 ± 0.2 a cell, and oxygens on just one Si by +5.0 ± 0.4. Against the blank, whose HfO₂ itself opens about two bridges, they change by −0.4 ± 0.2 and +0.9 ± 0.4.\nThickness added to the stack with no layer: +2.63 ± 0.02 Å. The melt was held 2.67 Å taller, by an assumed 36.9 Å³ for each added cation with its oxygen, so this thickness mostly repeats an input.\nGap of the whole slab: 5.14 ± 0.03 eV, against 5.09 in the blank. It is r²SCAN's mean of 4.03 eV, plus the 1.10 eV that HSE06 adds in 4 of the cells.\nIn r²SCAN the highest filled state lies 95% on O, with 32% in the two unmelted outer layers. In r²SCAN the lowest empty state lies 39% on O, 31% on Hf, 28% on Zr, with 31% in the two unmelted outer layers. A state's shares are as our DFT code divides it among the atoms, and another division would give other shares.\nEnergy to take in a cation from Dy₂O₃ (space group 206, relaxed in r²SCAN in VASP) and ZrO₂ (space group 14, relaxed in r²SCAN in VASP): +0.29 ± 0.03 eV. It includes what the fast quench leaves in the glass.\nThe learned potential is poor for open 4f shells, so it melted Y in place of Dy, and only the DFT relaxation tells the two apart. There Dy is trivalent, with its 4f electrons held in the core, so their levels are left out of the gap.\nr²SCAN's root mean square force on the melted atoms was 0.16 eV/Å before it relaxed them. The largest force left in a cell has a median of 0.10 eV/Å, and is at most 1.56.", "notes_on_the_results": {"known_limit": "Where our DFT code holds a lanthanide's 4f shell in the core, it uses pslibrary's PAW files with an added f projector. That projector was set by agreement with VASP, so a repeat in VASP isn't wholly independent. "}, "run_times": ["melt and quench of 2 cells with the learned potential PET-MAD, 64 runs (167 atoms): 2,020 to 5,222 s each on 4 vCPUs (AMD EPYC, Intel Xeon).", "r²SCAN relaxation in our DFT code, 128 runs (167 atoms): 122 to 805 s each on 16 vCPUs (AMD EPYC, Intel Xeon).", "HSE06 single point in our DFT code, 4 runs (167 atoms): 458 to 646 s each on 16 vCPUs (AMD EPYC)."]}